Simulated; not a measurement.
{"formula": "Y4GaSi3", "space_group": "Pmm2", "property": "Bader charges", "method": {"name": "r²SCAN, with Bader's analysis of the density", "program": "our DFT code", "known_error": "In our tests on over 100 crystals, our DFT code's and VASP's mean charges of an element differed by 0.01 e in the median, and by about 0.3 e at most, in perchlorates, where our DFT code's match a calculation with all the electrons."}, "notes": ["Sites are numbered by element in the order of the structure's list, and are given only where an element's atoms differ by 0.05 e or more.", "A Bader charge is not an oxidation state: in a salt it's usually smaller, and in an alloy it also counts how the atoms share the space.", "Our own script averages the atoms' charges, and gives any maximum of the density on a bond between two like atoms of a non-metal or metalloid to those atoms.", "Electrons between the atoms, as in an electride, count as an atom's unless the density has a maximum there."], "caution": "The crystal's structure or ground state is in some doubt; see the notes after the results.", "structure": {"cell": {"a": 3.892, "b": 4.291, "c": 10.659}, "sites": [["Y", "1a", 0, 0, 0], ["Y", "1b", 0, 0.5, 0.4951], ["Y", "1c", 0.5, 0, 0.2781], ["Y", "1d", 0.5, 0.5, 0.7798], ["Ga", "1a", 0, 0, 0.7125], ["Si", "1b", 0, 0.5, 0.2139], ["Si", "1c", 0.5, 0, 0.5617], ["Si", "1d", 0.5, 0.5, 0.0648]], "relaxed_in": "r²SCAN", "starting_structure": "a calculated one from the Alexandria database"}, "values": {"mean_charges_e": {"Y": 1.53, "Ga": -1.37, "Si": -1.58}, "charges_of_unlike_sites_e": {"Si1": -1.52, "Si2": -1.68, "Si3": -1.53}, "mean_basin_volumes_Å3": {"Y": 17.1, "Ga": 26.6, "Si": 27.7}}, "ground_state": {"method": "r²SCAN", "program": "our DFT code", "energy_above_hull_meV_per_atom": 4, "magnetic_order": "ferrimagnetic", "kind_of_order_is_decided_in_this_method": false}, "notes_on_the_results": {"notes": ["The remaining notes are on the crystal's structure and ground state.", "The magnetic order is undecided, since the lowest states are too close to rank with confidence. DFT often gives a metal weak moments that the real one lacks, so this one's may not be real."]}, "run_times": {"this_property": ["Our DFT code, r²SCAN single point with Bader charges (8 atoms, 528 k-points, spin-polarised): 46 s on 16 vCPUs (AMD EPYC)."]}}